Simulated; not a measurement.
{"formula": "SrAu2SnSe4", "space_group": "I222", "property": "point defect", "of": {"defect": "N on Se's site"}, "method": {"name": "r²SCAN+rVV10 supercell at one k-point, searched from several starting structures in PBEsol, corrected for its size, and set against HSE06's band edges", "program": "VASP 6.6.1, with our DFT code for the band edges and the permittivity, and pydefect 0.10.1 for the correction", "known_error": "Twenty-four acceptors' levels were 0.26 eV from measured ones on average, and mostly too deep; formation energies were 0.5 eV off for Schottky and Frenkel pairs, nearly all in halides, and a like calculation of neutral oxygen vacancies was 0.8 eV off."}, "notes": ["Charges from +1 to −1 were calculated, in a supercell of 48 atoms whose images lie 11.4 Å apart. There, at one mean-value k-point, away from Γ, VASP relaxed six defect structures with PBEsol, and then, with r²SCAN+rVV10, the best at each charge that the defect held. A relaxation stops, often at its first step in the second functional, once it is predicted to gain under 4 meV more in the first or 8 meV in the second, and that gain is counted. One that runs out of steps may have up to 50 meV left. The size correction (after Kumagai and Oba) uses a static permittivity of 9 to 20 by axis."], "caution": "Some of these results are doubtful; see the notes after them.", "structure": {"cell": {"a": 6.806, "b": 7.849, "c": 8.288}, "sites": [["Sr", "2a", 0, 0, 0], ["Au", "4h", 0.5, 0.3105, 0], ["Sn", "2d", 0, 0.5, 0], ["Se", "8k", 0.2136, 0.3077, 0.1776]], "relaxed_in": "r²SCAN+rVV10", "starting_structure": "a calculated one, made by putting other elements into a structure from the Materials Project or the Crystallography Open Database and relaxing it with the learned potential PET-OMat"}, "values": {"stable_charges": null, "transition_levels": null, "formation_energy_with_fermi_level_at_valence_band_top_eV": null, "formation_energy_with_fermi_level_in_mid_gap_eV": null}, "ground_state": {"method": "r²SCAN+rVV10", "program": "our DFT code", "energy_above_hull_meV_per_atom": 54, "magnetic_order": "none"}, "notes_on_the_results": {"notes": ["The band edges are HSE06's, by our DFT code, 1.3 eV apart. Aligned by the mean electrostatic potential, HSE06's valence-band top lies 0.20 eV below r²SCAN+rVV10's, and its conduction-band bottom 0.21 eV above r²SCAN+rVV10's, whose gap is 0.90 eV with the supercell's settings. These values leave out spin–orbit coupling, which narrows the ground state's gap by 0.03 eV. Unless it is said below, a deep level stays put while those edges move, so its depth changes by that edge's shift.", "The defect's levels aren't settled, since at a charge of +1 and −1 the whole cell rearranged. Started from the same rearrangement, the perfect supercell gains nothing that matters in PBEsol, so the rearrangement is the defect's own, and reaches too far for this cell.", "These further numbers aren't settled. A state at a charge of −1 isn't counted, since the whole cell rearranged. r²SCAN+rVV10 has only that state, and so no level. The formation energy in mid-gap is then 2.72 eV, under the conditions of growth that favour the defect most.", "The remaining notes are on the crystal's structure and ground state.", "At its size, the gap in r²SCAN+rVV10 is typically 20 to 40% too narrow, by our tests, and can be under half the real one."]}, "run_times": {"this_property": ["Our DFT code, r²SCAN single point, 2 runs (8 atoms): 11 s (45 k-points) and 18 s (192 k-points) on 4 vCPUs (AMD EPYC).", "Our DFT code, r²SCAN single point with band energies, 2 runs (8 atoms, 108 k-points): 18 s (bands at 8 k-points) and 38 s (bands at 95 k-points) on 4 vCPUs (AMD EPYC).", "Our DFT code, HSE06 single point with band energies (8 atoms, 4×4×4 k-mesh, bands at 1 k-point): 74 s on 16 vCPUs (Intel Xeon).", "Our DFT code, r²SCAN single point with band energies (8 atoms, 108 k-points, bands at 4 k-points): 7 s on 4 vCPUs (AMD EPYC).", "Our DFT code, r²SCAN DFPT Γ-point phonons, permittivity and Born charges with their ground state (8 atoms, 108 k-points, further k-points of its own for the field's response): 93 s on 16 vCPUs (Intel Xeon).", "Our DFT code, r²SCAN DFPT Γ-point phonons with their ground state (8 atoms, 384 k-points): 3.1 min on 16 vCPUs (Intel Xeon).", "pydefect, finite-size charge corrections, 7 runs: 1 to 2 s each on 4 vCPUs (AMD EPYC), summing to 9 s.", "Its runs, timed or not, include those on the perfect crystal, and any on an element, but not those behind its hull of competing phases."]}}